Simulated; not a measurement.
{"formula": "Ca2Au2Hg3", "space_group": "Cmmm", "property": "Bader charges", "method": {"name": "r²SCAN, with Bader's analysis of the density", "program": "our DFT code", "known_error": "In our tests on over 100 crystals, our DFT code's and VASP's mean charges of an element differed by 0.01 e in the median, and by about 0.3 e at most, in perchlorates, where our DFT code's match a calculation with all the electrons."}, "notes": ["A Bader charge is not an oxidation state: in a salt it's usually smaller, and in an alloy it also counts how the atoms share the space.", "Our own script averages the atoms' charges, and gives any maximum of the density on a bond between two like atoms of a non-metal or metalloid to those atoms.", "Electrons between the atoms, as in an electride, count as an atom's unless the density has a maximum there.", "The values leave out spin–orbit coupling."], "values": {"mean_charges_e": {"Ca": 1.44, "Au": -0.98, "Hg": -0.31}, "mean_basin_volumes_Å3": {"Ca": 14.1, "Au": 28.3, "Hg": 28.5}}, "structure": {"cell": {"a": 4.389, "b": 20.579, "c": 3.768}, "sites": [["Ca", "4i", 0, 0.1622, 0], ["Au", "4j", 0, 0.2909, 0.5], ["Hg", "2a", 0, 0, 0], ["Hg", "4j", 0, 0.4287, 0.5]], "relaxed_in": "r²SCAN", "starting_structure": "a calculated one from the Alexandria database"}, "ground_state": {"method": "r²SCAN", "program": "our DFT code", "energy_above_hull_meV_per_atom": 12, "magnetic_order": "none"}, "run_times": {"this_property": ["Our DFT code, r²SCAN single point with Bader charges (7 atoms, 528 k-points): 35 s on 4 vCPUs (Intel Xeon)."]}}